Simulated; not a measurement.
{"formula": "Nb2AlC", "space_group": "P6_3/mmc", "property": "surface energy and work function", "of": {"face": "(1 0 -1 0)", "terminations": ["Nb2Al, with Nb2Al at 0.90 Å beneath it as cut", "2 C, with Nb2Al at 0.90 Å beneath it as cut"]}, "method": {"name": "r²SCAN on a slab", "program": "dft", "known_error": "In our r²SCAN tests, work functions were 0.2 eV too low on average and up to 0.7 (37 faces of 16 crystals), and five elements' mean surface energies within 21% of measurement; compounds' are untested."}, "notes": ["The surface stress is rough: in our test on one face of a metal, it went from 0.8 to 1.9 N/m with the mesh and the thickness.", "The cut breaks 23.1 Nb–Nb (3.07 to 3.10 Å), 13.9 Nb–C (2.18 Å), 9.2 Al–Al (3.10 Å) and 9.2 Nb–Al (2.87 Å) bonds per nm², for the two new faces together.", "The slab's two sides differ, so its energy and stress are their means, and any pair of numbers is in the order of the terminations.", "The slab is bare and stoichiometric. A learned potential (PET-OMat) chose its cut and starting positions, from which r²SCAN relaxed it, with its middle held. A reconstruction may have been missed, and no other thickness was tried."], "structure": {"cell": {"a": 3.104, "c": 13.956}, "sites": [["Nb", "4f", "1/3", "2/3", 0.5894], ["Al", "2c", "1/3", "2/3", 0.25], ["C", "2a", 0, 0, 0]], "relaxed_in": "r²SCAN", "starting_structure": "a calculated one from the Materials Project", "slab": {"atoms": 32, "thickness_A": 10.8, "surface_cell": {"a": 3.1, "b": 13.96, "gamma": 90.0}}}, "values": {"mean_surface_energy_J_per_m2": 2.85, "work_function_eV": [4.03, 5.04], "mean_tensile_surface_stress_averaged_over_directions_N_per_m": 1.2, "outer_atoms_move_out_from_slab_middle_A": [{"Nb": -0.12, "Al": -0.21}, {"C": -0.14}]}, "ground_state": {"method": "r²SCAN", "program": "dft", "energy_above_hull_meV_per_atom": 1, "magnetic_order": "none"}, "notes_on_the_results": {"notes": ["Another cut of this face gives 2.7 J/m²."]}, "run_times": {"this_property": ["The learned potential PET-OMat, first guess at the structure, which DFT may not use (8 atoms): 9 s on 4 vCPUs (AMD EPYC).", "The learned potential PET-OMat, screening and relaxations of candidate slabs, 3 runs (at most 112 atoms): from 49 s (1 face) to 3.7 min (13 faces) on 16 vCPUs, summing to 5.8 min.", "r²SCAN relaxation in a fixed cell (8 atoms, 144 k-points, cell with vacuum, 4 steps): 19 s on 4 vCPUs (AMD EPYC).", "r²SCAN relaxation in a fixed cell, 4 runs (cell with vacuum): from 2.6 min (32 atoms, 36 k-points, 6 steps) to 5.3 min (32 atoms, 36 k-points, 5 steps) on 16 vCPUs, summing to 16 min.", "r²SCAN single point, 4 runs (8 atoms): from 7 s (1,620 k-points) to 69 s (1,800 k-points) on 4 vCPUs (AMD EPYC), summing to 2.2 min.", "r²SCAN single point, 6 runs: from 20 s (16 atoms, 900 k-points) to 2.9 min (32 atoms, 72 k-points, cell with vacuum) on 16 vCPUs, summing to 8.3 min.", "Together these used 8.3 vCPU-hours.", "These runs were for 5 cuts of its faces together."]}}